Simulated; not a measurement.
{"formula": "SrZrO3", "space_group": "Pnma", "property": "elastic stiffness", "method": {"name": "r²SCAN, from the stresses under strains of about 1% with the atoms relaxed, at 0 K", "program": "dft", "known_error": "In our tests of r²SCAN on semiconductors and insulators without moments, the bulk modulus was typically 6% from the measured one (167 crystals), and the shear modulus 4%, mostly too high (57)."}, "notes": ["The constants are the independent ones, in Voigt's notation, with x along a and y in the plane of a and b.", "The first three moduli are a polycrystal's, as Hill's means of Reuss's and Voigt's bounds, and they give the sound speeds and the Debye temperature. The hydrostatic bulk modulus is a single crystal's, in the limit of zero pressure. The minimum conductivity is Cahill's estimate of what vibrations alone would carry in the same solid fully disordered, at high temperature, and isn't the crystal's.", "An elastically stable crystal can still have unstable vibrations.", "The remaining notes are on the crystal's structure and ground state.", "The gap in r²SCAN is typically 20 to 30% too narrow, by our tests."], "values": {"bulk_modulus_GPa": 160, "shear_modulus_GPa": 89.7, "young_modulus_GPa": 227, "poisson_ratio": 0.26, "elastically_stable": true, "elastic_constants_GPa": {"C11": 273, "C12": 90.3, "C13": 113, "C22": 287, "C23": 101, "C33": 270, "C44": 87.8, "C55": 93.2, "C66": 94.0}, "density_g_per_cm3": 5.43, "hydrostatic_bulk_modulus_GPa": 160, "bulk_modulus_bounds_GPa": [160, 160], "shear_modulus_bounds_GPa": [89.4, 89.9], "universal_anisotropy_index": 0.03, "bulk_over_shear_modulus": 1.78, "young_moduli_along_x_y_z_GPa": [216, 238, 207], "linear_compressibilities_along_x_y_z_per_TPa": [2.13, 2.1, 2.02], "longitudinal_sound_speed_km_per_s": 7.18, "transverse_sound_speed_km_per_s": 4.07, "mean_sound_speed_km_per_s": 4.52, "debye_temperature_K": 560, "minimum_lattice_thermal_conductivity_W_per_m_K": 1.5}, "measured": ["The measured bulk modulus is 157 GPa (quoted by Verma, arXiv:2303.14630, 2023).", "Crystals usually soften as they warm, so a modulus that is measured at room temperature tends to lie below the true one at 0 K.", "Measured: Poisson's ratio 0.25.", "Measured: Young's modulus 170 GPa (perovskite).", "Measured: bulk modulus 157 GPa (powder, quoted from McKnight et al. and Knight and Bull).", "Measured: density 5.48 g/cm³.", "Measured: density 5.45 g/cm³."], "structure": {"cell": {"a": 5.84, "b": 8.209, "c": 5.793}, "sites": [["Sr", "4c", 0.0306, 0.25, 0.4933], ["Zr", "4a", 0, 0, 0], ["O", "4c", 0.4812, 0.25, 0.5745], ["O", "8d", 0.2145, 0.5393, 0.7143]], "relaxed_in": "r²SCAN", "starting_structure": "a measured one from the Crystallography Open Database"}, "ground_state": {"method": "r²SCAN", "program": "dft", "energy_above_hull_meV_per_atom": 0, "magnetic_order": "none"}, "run_times": {"this_property": ["r²SCAN relaxation in a fixed cell for the elastic constants, 7 runs (20 atoms, 72 k-points): from 18 s (3 steps) to 50 s (5 steps) on 16 vCPUs, summing to 4.4 min."]}}